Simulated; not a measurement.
{"formula": "Bi2PaMoO8", "space_group": "Cmmm", "property": "Bader charges", "method": {"name": "r²SCAN, with Bader's analysis of the density", "program": "our DFT code", "known_error": "In our tests on over 100 crystals, our DFT code's and VASP's mean charges of an element differed by 0.01 e in the median, and by about 0.3 e at most, in perchlorates, where our DFT code's match a calculation with all the electrons."}, "notes": ["Sites are numbered by element in the order of the structure's list, and are given only where an element's atoms differ by 0.05 e or more.", "A Bader charge is not an oxidation state: in a salt it's usually smaller, and in an alloy it also counts how the atoms share the space.", "Our own script averages the atoms' charges, and gives any maximum of the density on a bond between two like atoms of a non-metal or metalloid to those atoms.", "The values leave out spin–orbit coupling.", "The remaining notes are on the crystal's structure and ground state.", "Few compounds of Pa have been made, so a missing competing phase is likelier than usual.", "With spin–orbit coupling a gap in r²SCAN is usually too narrow, so it needn't be nearer the real one than the gap without.", "r²SCAN can choose the wrong magnetic order, or give one to a crystal that really has none."], "caution": "The crystal's structure or ground state is in some doubt; see the notes after the results.", "values": {"mean_charges_e": {"Bi": 2.02, "Pa": 2.97, "Mo": 2.56, "O": -1.2}, "charges_of_unlike_sites_e": {"O1": -1.26, "O2": -1.11, "O3": -1.21}, "mean_basin_volumes_Å3": {"Bi": 17.7, "Pa": 16.3, "Mo": 10.3, "O": 15.0}}, "structure": {"cell": {"a": 7.361, "b": 7.333, "c": 6.738}, "sites": [["Bi", "4k", 0, 0, 0.255], ["Pa", "2b", 0.5, 0, 0], ["Mo", "2c", 0.5, 0, 0.5], ["O", "4g", 0.1952, 0, 0], ["O", "4h", 0.2513, 0, 0.5], ["O", "8n", 0, 0.3217, 0.2571]], "relaxed_in": "r²SCAN", "starting_structure": "a calculated one from the Alexandria database"}, "ground_state": {"method": "r²SCAN", "program": "our DFT code", "energy_above_hull_meV_per_atom": 141, "magnetic_order": "antiferromagnetic"}, "notes_on_the_results": {"notes": ["The remaining notes are on the crystal's structure and ground state.", "Without a U, the gap in r²SCAN of a compound with moments on an open d shell can be several times too narrow."]}, "run_times": {"this_property": ["Our DFT code, r²SCAN single point with Bader charges (24 atoms, 108 k-points, spin-polarised): 50 s on 16 vCPUs (Intel Xeon)."]}}